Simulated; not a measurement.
{"formula": "Ca2PbF8", "space_group": "C2/m", "property": "spin–orbit splittings at the band edges", "method": {"name": "r²SCAN with spin–orbit coupling", "program": "dft", "known_error": "In our tests on 11 semiconductors with no atom heavier than tellurium, r²SCAN's split-off energies were typically 5% under the measured ones (in Carrier and Wei, arXiv:cond-mat/0403409), while its gaps are usually too narrow, and its spin splittings have had only one test against measurement (Sakano et al., arXiv:1205.3005)."}, "notes": ["The bands, and so the gap, were made self-consistent with spin–orbit coupling, with no atom moved.", "The crystal has an inversion, which with time reversal keeps every level twofold, so no band's spins are split.", "The remaining notes are on the crystal's structure and ground state.", "The gap of a halide in r²SCAN is typically 25 to 35% too narrow, by our tests."], "structure": {"cell": {"a": 9.858, "b": 7.436, "c": 4.537, "beta": 108.37}, "sites": [["Ca", "4i", 0.3464, 0, 0.6422], ["Pb", "2a", 0, 0, 0], ["F", "4i", 0.1272, 0, 0.7239], ["F", "4i", 0.4133, 0, 0.1946], ["F", "8j", 0.144, 0.1916, 0.2586]], "relaxed_in": "r²SCAN", "starting_structure": "a calculated one from the Alexandria database"}, "values": {"r²SCAN_gap_without_the_coupling_eV": 3.4, "r²SCAN_gap_with_the_coupling_eV": 3.42, "valence_top_at": "Γ", "conduction_bottom_at": "Γ", "valence_spin_splitting_meV": 0, "valence_spin_splitting_coefficient_α_eV_Å": 0, "conduction_spin_splitting_meV": 0, "conduction_spin_splitting_coefficient_α_eV_Å": 0}, "ground_state": {"method": "r²SCAN", "program": "dft", "energy_above_hull_meV_per_atom": 30, "magnetic_order": "none"}, "notes_on_the_results": {"notes": ["Without the coupling, neither edge is a threefold level that lies clear of the other bands, so no split-off energy is given."]}, "run_times": {"this_property": ["r²SCAN+SOC single point with band energies (11 atoms, 60 k-points, with a search for the band edges over many further k-points): 8 s on 16 vCPUs (Intel Xeon)."]}}